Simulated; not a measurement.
{"formula": "Ba2ScGaTe5", "space_group": "Cmc2_1", "property": "spin–orbit splittings at the band edges", "method": {"name": "r²SCAN with spin–orbit coupling", "program": "dft", "known_error": "In our tests on 11 semiconductors with no atom heavier than tellurium, r²SCAN's split-off energies were typically 5% under the measured ones (in Carrier and Wei, arXiv:cond-mat/0403409), while its gaps are usually too narrow, and its spin splittings have had only one test against measurement (Sakano et al., arXiv:1205.3005)."}, "notes": ["The bands, and so the gap, were made self-consistent with spin–orbit coupling, with no atom moved.", "Coordinates of k are in the reciprocal axes of the conventional cell.", "The remaining notes are on the crystal's structure and ground state.", "Without spin–orbit coupling, a narrow gap in r²SCAN+rVV10 of a compound of Sb, Te, Hg or Tl can be too wide as well as too narrow.", "With spin–orbit coupling a gap in r²SCAN+rVV10 is usually too narrow, so it needn't be nearer the real one than the gap without."], "caution": "Some of these results are doubtful; see the notes after them.", "values": {"r²SCAN_gap_without_the_coupling_eV": 0.84, "r²SCAN_gap_with_the_coupling_eV": 0.61, "valence_top_at": "near k = (0.01, 0, 0)", "conduction_bottom_at": "near k = (0.01, 0, 0)", "valence_spin_splitting_meV": 2, "valence_spin_splitting_coefficient_α_eV_Å": 0.17, "conduction_spin_splitting_meV": 14, "conduction_spin_splitting_coefficient_α_eV_Å": 0.65}, "structure": {"cell": {"a": 4.4, "b": 20.014, "c": 14.002}, "sites": [["Ba", "4a", 0, 0.1224, 0], ["Ba", "4a", 0, 0.1295, 0.3685], ["Sc", "4a", 0, 0.2066, 0.6647], ["Ga", "4a", 0, 0.4386, 0.2582], ["Te", "4a", 0, 0.0502, 0.6483], ["Te", "4a", 0, 0.2954, 0.0284], ["Te", "4a", 0, 0.3099, 0.3121], ["Te", "4a", 0, 0.348, 0.6825], ["Te", "4a", 0, 0.5011, 0.4187]], "relaxed_in": "r²SCAN+rVV10", "starting_structure": "a calculated one from the Alexandria database"}, "ground_state": {"method": "r²SCAN+rVV10", "program": "dft", "energy_above_hull_meV_per_atom": 6, "magnetic_order": "none"}, "notes_on_the_results": {"notes": ["Without the coupling, the valence edge at Γ has three levels within 86 meV. With it, the second pair of levels there lies 66 meV lower than the first, and the third 464 meV lower. The closest fit to one threefold level has a split-off energy of 427 meV. That doesn't count as a value, since without the coupling another level lies only 299 meV beyond them, and may be among those pairs.", "Without the coupling, the conduction edge isn't a threefold level that lies clear of the other bands, so it gets no split-off energy.", "Spins at the valence edge: the band's two branches lie 2.2 meV apart. The edge lies 0.007 Å⁻¹ from Γ, where time reversal makes them meet, and under 1 meV higher than the band there. Near Γ they part by 2αk, with a linear coefficient α of 0.17 eV Å across [0 0 1] and next to nothing along it. The spins circle round the point at right angles to k, in Rashba's pattern. Their component along any one axis makes up at most 69% of their squared length, with each direction of k weighted by its splitting squared. But the spin–orbit field that splits the branches keeps less to one axis than the spins do, since they follow it more fully along some axes than along others. The field's share, which is the largest α² over the sum of α² along α's three principal axes, is 60%, and counts as the overall share.", "Spins at the conduction edge: the band's two branches lie 14 meV apart. The edge lies 0.011 Å⁻¹ from Γ, where time reversal makes them meet, and 3.8 meV lower than the band there. Near Γ they part by 2αk, with a linear coefficient α of 0.65 eV Å along [1 0 0], 0.21 along [0 1 0], and next to nothing at right angles to both. The spins keep mostly to one axis, along [0 1 0]. Their component along it makes up 90% of their squared length, with each direction of k weighted by its splitting squared."]}, "run_times": {"this_property": ["r²SCAN single point, 2 runs (18 atoms): 27 s (20 k-points) and 90 s (80 k-points) on 4 vCPUs (AMD EPYC).", "r²SCAN single point with band energies, 2 runs (18 atoms, 80 k-points): 66 s (bands at 16 k-points) and 1.9 min (bands at 66 k-points) on 16 vCPUs (Intel Xeon).", "r²SCAN+SOC single point with band energies (18 atoms, 24 k-points, with a search for the band edges): 46 min on 16 vCPUs (Intel Xeon).", "Together these used 13 vCPU-hours."]}}